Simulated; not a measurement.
{"formula": "BaCa2Mg9", "space_group": "R-3m", "property": "surface energy and work function", "of": {"face": "(0 0 0 1)", "terminations": ["Ca, with Mg at 0.67 Å beneath it as cut", "3 Mg, with BaMg2 at 2.55 Å beneath it as cut"]}, "method": {"name": "r²SCAN on a slab", "program": "dft", "known_error": "In our r²SCAN tests, work functions were 0.2 eV too low on average and up to 0.7 (37 faces of 16 crystals), and five elements' mean surface energies within 21% of measurement; compounds' are untested."}, "notes": ["The surface stress is rough: in our test on one face of a metal, it went from 0.8 to 1.9 N/m with the mesh and the thickness.", "The cut breaks 26.3 Ca–Mg (3.62 to 3.63 Å), 8.8 Mg–Mg (3.08 Å) and 2.9 Ba–Ca (4.37 Å) bonds per nm², for the two new faces together.", "The slab's two sides differ, so its energy and stress are their means, and any pair of numbers is in the order of the terminations.", "The slab is bare and stoichiometric. A learned potential (PET-OMat) chose its cut and starting positions, from which r²SCAN relaxed it, with its middle held. A reconstruction may have been missed, and no other thickness was tried."], "values": {"mean_surface_energy_J_per_m2": 0.78, "work_function_eV": [3.15, 3.87], "mean_tensile_surface_stress_averaged_over_directions_N_per_m": 0.6, "outer_atoms_move_out_from_slab_middle_A": [{"Ca": -0.17}, {"Mg": 0.02}]}, "structure": {"cell": {"a": 6.287, "c": 30.186}, "sites": [["Ba", "3a", 0, 0, 0], ["Ca", "6c", 0, 0, 0.1446], ["Mg", "3b", 0, 0, 0.5], ["Mg", "6c", 0, 0, 0.3338], ["Mg", "18h", 0.165, 0.835, 0.2488]], "relaxed_in": "r²SCAN", "starting_structure": "a calculated one from the Alexandria database", "slab": {"atoms": 24, "thickness_A": 20.1, "surface_cell": {"a": 6.29, "b": 6.29, "gamma": 120.0}}}, "ground_state": {"method": "r²SCAN", "program": "dft", "energy_above_hull_meV_per_atom": 6, "magnetic_order": "none"}, "notes_on_the_results": {"notes": ["Another cut of this face gives 0.68 J/m², as the mean of its two sides."]}, "run_times": {"this_property": ["The learned potential PET-OMat, first guess at the structure, which DFT may not use (12 atoms): 12 s on 4 vCPUs (AMD EPYC).", "The learned potential PET-OMat, screening and relaxations of candidate slabs, 4 runs (at most 112 atoms): from 37 s (1 face) to 4.0 min (12 faces) on 16 vCPUs, summing to 6.0 min.", "r²SCAN relaxation in a fixed cell, 6 runs (cell with vacuum, 4 steps): from 21 s (24 atoms, 36 k-points) to 2.0 min (48 atoms, 12 k-points) on 16 vCPUs, summing to 7.0 min.", "r²SCAN single point, 10 runs: from 10 s (12 atoms, 567 k-points) to 3.7 min (48 atoms, 30 k-points, cell with vacuum) on 16 vCPUs, summing to 11 min.", "Together these used 6.4 vCPU-hours.", "These runs were for 6 cuts of its faces together."]}}